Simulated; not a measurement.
{"formula": "K3Nb3Si2O13", "space_group": "P-62c", "property": "effective masses", "method": {"name": "r²SCAN without spin–orbit coupling or phonons, as the bare bands' conductivity masses, averaged over each edge's carriers at 300 K", "program": "The DFT code and BoltzTraP2 26.3.1", "known_error": "We have no test on bands as narrow as its holes', whose masses depend strongly on the functional, and whose real carriers often hop as small polarons, while in our tests the electrons' masses of 12 semiconductors were 8% off HSE06's."}, "notes": ["A carrier's mass is the harmonic mean over directions.", "The distance to the next band is the least at one k-point, among the states within 0.1 eV of the edge.", "The remaining notes are on the crystal's structure and ground state.", "A real form can lie above another if it is made at high pressure or temperature. DFT can also misrank two forms, as r²SCAN puts rutile above anatase, and hcp Co above bcc.", "The gap in r²SCAN is typically 20 to 30% too narrow, by our tests."], "structure": {"cell": {"a": 9.117, "c": 7.828}, "sites": [["K", "6h", 0.4143, 0.0284, 0.25], ["Nb", "6g", 0.7622, 0, 0], ["Si", "4f", "1/3", "2/3", 0.0427], ["O", "2c", "1/3", "2/3", 0.25], ["O", "6g", 0.1758, 0, 0], ["O", "6h", 0.0148, 0.7544, 0.25], ["O", "12i", 0.1809, 0.6937, 0.5221]], "relaxed_in": "r²SCAN", "starting_structure": "a measured one from the Crystallography Open Database"}, "values": {"electron_mass_mₑ": 1.2, "electron_masses_by_direction_mₑ": {"in the ab plane": 16, "along c": 0.42}, "electron_density_of_states_mass_mₑ": 2.8, "effective_density_of_conduction_states_at_300_K_per_cm3": 1.2e+20, "conduction_bottom_at": "Γ", "distance_to_the_next_conduction_band_eV": 0.15, "hole_mass_mₑ": 4.2, "hole_masses_by_direction_mₑ": {"in the ab plane": 16, "along c": 1.7}, "hole_density_of_states_mass_mₑ": 12, "effective_density_of_valence_states_at_300_K_per_cm3": 1e+21, "valence_top_at": "Γ", "distance_to_the_next_valence_band_eV": 0.0}, "ground_state": {"method": "r²SCAN", "program": "dft", "energy_above_hull_meV_per_atom": 7, "magnetic_order": "none"}, "notes_on_the_results": {"notes": ["Two bands meet at the valence top, to within 5 meV.", "The remaining notes are on the crystal's structure and ground state.", "The crystal lies 7 meV per atom above another structure of this formula, one built by analogy with a form of K₃U₃Si₂O₁₃, in space group P31c."]}, "run_times": {"this_property": ["r²SCAN single point with band energies, 5 runs (42 atoms, 3×3×3 k-mesh): from 17 s (bands at 20 k-points) to 2.2 min (bands at 225 k-points) on 16 vCPUs (AMD EPYC), summing to 7.4 min.", "r²SCAN single point with band energies (42 atoms, 3×3×3 k-mesh, bands at 1 k-point): 27 s on 4 vCPUs (AMD EPYC).", "BoltzTraP2, band interpolation and Boltzmann transport (42 atoms, 9 bands, 321 irreducible k-points): 3 s on 4 vCPUs (AMD EPYC).", "Together these used 2.0 vCPU-hours."]}}